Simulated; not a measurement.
{"formula": "PtRu2O6", "space_group": "P-3m1", "property": "orbital make-up of the electronic states", "method": {"name": "r²SCAN, with Löwdin's projections of the states", "program": "our DFT code", "known_error": "In our tests on 61 crystals, our DFT code and VASP agreed within 0.05 eV on a centre and 1 point on a share nine times in ten, but another choice of orbitals often changes a share by 10 to 60% of itself, and typically moves a centre by 0.1 eV, or by 0.3 for an early metal's d and 0.7 for a metal's p."}, "notes": ["Our DFT code projects the states on free atoms' orbitals, made orthogonal by Löwdin's method, and our own script averages over energy, so counts and shares are approximate.", "A shell's centre is the mean energy of the middle 80% of its filled states, over all its element's atoms, and its marks are the means around their 10% and 90% points. Its count includes its share of the bonds, so a formally empty shell has one too.", "What a shell has below the lowest energy that is counted, as in the 2s bands of N, O and F, is left out, so its count can be short.", "Energies are from the valence-band top, and states are counted down to −12 eV. A shell may have gaps between its marks, so its centre is a mean and needn't be a level. Weight in a distant band can pull a mark far out, and the centre too.", "The shares of the highest filled and the lowest empty state are means over any states that are degenerate with them. Those within 0.3 eV can differ, since a flatter band nearby can outweigh that state.", "The rest of the states lies in shells that aren't named, such as most elements' outer s, or in no orbital, as between the atoms. Most metals' empty p shells aren't projected on, so their neighbours' counts and shares take in part of that weight.", "These states are calculated without spin–orbit coupling, which would split Pt 5d.", "The remaining notes are on the crystal's structure and ground state.", "The magnetic orders were compared without spin–orbit coupling, which is strong on Ru, and can change which is lowest.", "r²SCAN can choose the wrong magnetic order, or give one to a crystal that really has none."], "caution": "The crystal's structure or ground state is in some doubt; see the notes after the results.", "values": {"filled_shells": {"Pt 5d": {"electrons_per_atom": 7.6, "centre_eV": -4.56, "lower_mark_eV": -8.1, "upper_mark_eV": -1.5}, "Ru 4d": {"electrons_per_atom": 6.0, "centre_eV": -3.92, "lower_mark_eV": -7.8, "upper_mark_eV": -0.6}, "O 2p": {"electrons_per_atom": 4.8, "centre_eV": -4.98, "lower_mark_eV": -7.9, "upper_mark_eV": -1.7}}, "shares_within_0.3_eV_of_the_valence_band_top_percent": {"Ru 4d": 51, "O 2p": 36, "Pt 5d": 9, "the rest": 4}, "shares_within_0.3_eV_of_the_conduction_band_bottom_percent": {"Ru 4d": 60, "O 2p": 32, "Pt 5d": 5, "the rest": 3}, "shares_of_the_highest_filled_state_percent": {"Ru 4d": 48, "O 2p": 41, "Pt 5d": 8, "the rest": 3}, "shares_of_the_lowest_empty_state_percent": {"Ru 4d": 59, "O 2p": 31, "Pt 5d": 7, "the rest": 3}}, "structure": {"cell": {"a": 8.672, "c": 4.571}, "sites": [["Pt", "1a", 0, 0, 0], ["Pt", "2d", "1/3", "2/3", 0.4764], ["Ru", "6g", 0.3562, 0, 0], ["O", "6i", 0.1187, 0.8813, 0.7949], ["O", "6i", 0.2228, 0.7772, 0.234], ["O", "6i", 0.445, 0.555, 0.727]], "relaxed_in": "r²SCAN", "starting_structure": "a calculated one from the Alexandria database"}, "ground_state": {"method": "r²SCAN", "program": "our DFT code", "energy_above_hull_meV_per_atom": 95, "magnetic_order": "antiferromagnetic"}, "notes_on_the_results": {"notes": ["The remaining notes are on the crystal's structure and ground state.", "The ground state's band edges weren't searched for again with spin–orbit coupling, so its gap with that may be too wide.", "Without a U, the gap in r²SCAN of a compound with moments on an open d shell can be several times too narrow."]}, "run_times": {"this_property": ["Our DFT code, r²SCAN single point with density of states (54 atoms, 4×4×4 k-mesh, 384-point k-mesh for the density of states, spin-polarised): 1.8 min on 16 vCPUs (AMD EPYC)."]}}